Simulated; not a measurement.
{"formula": "Sr2B5O9(OH)·H2O", "space_group": "P1", "property": "point defect", "of": {"defect": "interstitial O"}, "method": {"name": "r²SCAN supercell at one k-point, searched from several starting structures in PBEsol, corrected for its size, and set against HSE06's band edges", "program": "VASP 6.6.1, with our DFT code for the band edges and the permittivity, and pydefect 0.10.1 for the correction"}, "notes": ["Charges from +2 to −2 were calculated, in a supercell of 126 atoms whose images lie 11.2 Å apart. There, at one mean-value k-point, away from Γ, VASP relaxed 16 defect structures with PBEsol, and then, with r²SCAN, the best at each charge that the defect held. A relaxation stops, often at its first step in the second functional, once it is predicted to gain under 4 meV more in the first or 8 meV in the second, and that gain is counted. One that runs out of steps may have up to 50 meV left. The size correction (after Kumagai and Oba) uses a static permittivity of 6.6 to 8.7 by axis.", "Each charge's spin was chosen at a k-point that splits degenerate levels, and in PBEsol unless another came close there, so a higher one may be the true one. Only its likeliest places were calculated, so a lower one may have been missed. Only the nearest neighbours are listed, so longer bonds may be left out.", "The remaining notes are on the crystal's structure and ground state.", "The gap in r²SCAN is typically 20 to 30% too narrow, by our tests."], "caution": "Some of these results are doubtful; see the notes after them.", "values": {"stable_charges": null, "transition_levels": null, "formation_energy_with_fermi_level_at_valence_band_top_eV": null, "formation_energy_with_fermi_level_in_mid_gap_eV": null}, "structure": {"cell": {"a": 6.495, "b": 6.512, "c": 11.329, "alpha": 88.33, "beta": 86.12, "gamma": 61.37}, "sites": [["Sr", "1a", 0, 0, 0], ["Sr", "1a", 0.0033, 0.813, 0.4759], ["Sr", "1a", 0.4132, 0.9532, 0.6879], ["Sr", "1a", 0.4126, 0.4544, 0.1946], ["H", "1a", 0.925, 0.6468, 0.7259], ["H", "1a", 0.9633, 0.2597, 0.2273], ["H", "1a", 0.8685, 0.2076, 0.7617], ["H", "1a", 0.8976, 0.7481, 0.2353], ["H", "1a", 0.9232, 0.9395, 0.7349], ["H", "1a", 0.9198, 1.0316, 0.233], ["B", "1a", 0.3119, 0.3432, 0.9563], ["B", "1a", 0.353, 0.1617, 0.4163], ["B", "1a", 0.4028, 0.4138, 0.7477], ["B", "1a", 0.4158, 0.9181, 0.2393], ["B", "1a", 0.4949, 0.6029, 0.9089], ["B", "1a", 0.493, 0.4109, 0.5218], ["B", "1a", 0.5301, 0.9153, 0.0144], ["B", "1a", 0.5754, 0.7247, 0.4329], ["B", "1a", 0.8715, 0.5236, 0.9949], ["B", "1a", 0.9055, 0.3313, 0.4746], ["O", "1a", 0.0163, 0.7919, 0.2487], ["O", "1a", 0.0963, 0.3571, 0.0148], ["O", "1a", 0.1381, 0.1691, 0.4789], ["O", "1a", 0.3097, 0.3139, 0.8276], ["O", "1a", 0.3185, 0.5623, 0.9772], ["O", "1a", 0.3363, 0.1367, 0.2852], ["O", "1a", 0.3727, 0.372, 0.4266], ["O", "1a", 0.3987, 0.3584, 0.6333], ["O", "1a", 0.4004, 0.881, 0.1228], ["O", "1a", 0.4413, 0.8475, 0.9156], ["O", "1a", 0.441, 0.6571, 0.5192], ["O", "1a", 0.497, 0.5499, 0.7811], ["O", "1a", 0.5033, 0.7252, 0.3109], ["O", "1a", 0.5109, 0.1457, 0.0079], ["O", "1a", 0.5511, 0.9525, 0.4603], ["O", "1a", 0.7306, 0.4449, 0.9512], ["O", "1a", 0.7499, 0.2541, 0.5118], ["O", "1a", 0.7867, 0.7529, 0.0234], ["O", "1a", 0.8305, 0.5535, 0.4344], ["O", "1a", 0.8507, 0.2111, 0.2076], ["O", "1a", 0.8512, 0.7934, 0.6846], ["O", "1a", 0.9887, 0.0471, 0.7706]], "relaxed_in": "r²SCAN", "starting_structure": "a measured one from the Crystallography Open Database"}, "ground_state": {"method": "r²SCAN", "program": "our DFT code", "energy_above_hull_meV_per_atom": 0, "magnetic_order": "none"}, "notes_on_the_results": {"notes": ["The band edges are HSE06's, by our DFT code, 7.0 eV apart. Aligned by the mean electrostatic potential, HSE06's valence-band top lies 0.86 eV below r²SCAN's, and its conduction-band bottom 0.36 eV above r²SCAN's, whose gap is 5.73 eV with the supercell's settings. Unless it is said below, a deep level stays put while those edges move, so its depth changes by that edge's shift.", "The defect's levels aren't settled, since at a charge of +2, +1 and −1 a run didn't finish or didn't settle.", "The study goes on without counting those runs of the defect, so none of the numbers below is settled. That leaves no calculated state at a charge of +2 and +1, though one there may be stable. It may lie far lower, so any formation energy below may be far too high, and any charge beyond those that were calculated is a guess. As the Fermi level rises through the gap, the defect's charge goes from 0 to −1, then −2. (0/−1) lies 2.53 eV above the valence-band top and 4.42 eV below the conduction-band bottom. (−1/−2) lies 2.72 eV above the valence-band top and 4.23 eV below the conduction-band bottom.", "At a charge of −2, it has 1 H at 1.02 Å and 1 B at 1.48 Å, and one H atom has moved 1.1 Å towards it. At a charge of −1, with one unpaired electron and 69% of the atoms' spin on one O, it has 1 B at 1.48 Å and 2 H at 1.68 to 1.75 Å. At a charge of 0, it has 1 H at 0.98 Å, and one H atom has moved 0.9 Å off its site.", "Formation energy, not settled: 0.84 eV with the Fermi level in mid-gap (2.54 eV at the valence-band top and −6.12 eV at the conduction-band bottom), under the conditions of growth that favour the defect most, with a chemical potential, counted from the element at 0 K, of −1.10 eV for O, in equilibrium with O₂ gas at 1000 K and 1 bar. Under the conditions that favour it least, it costs 0.74 eV more. Where the energy is below zero, the defect would form until it had moved the Fermi level.", "At a charge of −1 the defect can capture an electron from the conduction-band bottom, which frees 4.23 eV. Its luminescence isn't settled, since its levels aren't, so these numbers are only for information. The atoms then move, by 4.6 amu^½ Å in mass-weighted distance, and give 2.06 eV to phonons, so the emission peaks at 2.17 eV. Of that relaxation, 0.50 eV is the correction for the cell's size, mostly for the ions' polarisation beyond it. The motion and its forces are only those within the cell. By the forces that set off that motion, the phonons' mean energy is 124 meV, and so the Huang–Rhys factor is 17. That makes the band 1.19 eV wide at half its height in the cold, and 1.20 eV at 300 K. The two states' parabolas cross 0.57 eV up, which is the classical barrier to capture without light. Any error in HSE06's gap passes into these energies.", "At a charge of +2, +1 and −1 at least one starting structure didn't settle, or rearranged the whole cell, and is left out.", "Another form of this crystal is 4 meV per atom lower, so this one may be unstable to a distortion that this supercell can't hold."], "on_the_method": {"known_error": "This sort of defect wasn't checked systematically, but donors' levels deeper than 0.1 eV were 0.4 eV from measured ones on average, and anion vacancies' 0.6 eV; formation energies were 0.5 eV off for Schottky and Frenkel pairs, nearly all in halides, and a like calculation of neutral oxygen vacancies was 0.8 eV off."}}, "run_times": {"this_property": ["Our DFT code, r²SCAN single point (42 atoms, 24 k-points): 6 s on 16 vCPUs (AMD EPYC).", "Our DFT code, HSE06 single point with band energies (42 atoms, 18 k-points, bands at 2 k-points): 2.1 min on 16 vCPUs (AMD EPYC).", "Our DFT code, r²SCAN single point with band energies (42 atoms, 60 k-points, bands at 4 k-points): 10 s on 16 vCPUs (AMD EPYC).", "Our DFT code, r²SCAN DFPT Γ-point phonons, permittivity and Born charges with their ground state (42 atoms, 24 k-points, further k-points of its own for the field's response): 2.0 min on 16 vCPUs (AMD EPYC).", "pydefect, finite-size charge corrections, 9 runs: 2 to 3 s each on 4 vCPUs, summing to 22 s.", "Its runs, timed or not, include those on the perfect crystal, and any on an element, but not those behind its hull of competing phases."]}}